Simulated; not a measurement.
{"material": "amorphous SiO₂/largely crystalline HfO₂ with an oxide layer of 50% Lu and 50% Pm", "family": "dipole layers between amorphous silica and largely crystalline hafnia", "design": {"dopant": "Lu", "codopant": "Pm", "share": 50}, "added_cations_1e14_per_cm2": {"Lu": 3.63, "Pm": 3.63}, "method": "Learned potentials made this structure. NEP89 quenched the two films, and PET-MAD relaxed them, and then, with every mass set to 25 u, melted the middle of the stack at 5000 K, held it at 3200 K for 4.5 ps, cooled it to 1400 K in 9 ps and then to 100 K, and relaxed it. r²SCAN in our DFT code at 500 eV (PAW, Γ point, dipole correction) then relaxed it for up to 12 steps, towards 0.12 eV/Å. Atoms tagged 0 stayed where the potentials put them, and those tagged 2 moved as one body. The undoped stacks' and crystalline oxides' values were calculated beforehand in our DFT code, with the same PAW files. A threshold shift is the vacuum step of a blank, which is the same stack with a layer of HfO₂, less this stack's. The learned potential is poor for open 4f shells, so it melted La in place of Pm, and only the DFT relaxation tells the two apart. There Pm is trivalent, with its 4f electrons held in the core, so their levels are left out of the gap.", "check_against_measurements": "This method missed its check: for six elements, differences between mean shifts were 0.32 V off, where 0.25 was allowed and predicting no change gives 0.44. That supports a large change's direction, and not its size. The other quantities are unchecked. No measured shift was compared for Lu. No measured shift was compared for Pm.", "limits": "There is no silicon channel, gate metal or fixed charge, and the layer was put at the interface by hand. The potentials have no explicit long-range electrostatics. PET-MAD's energies favour large dipoles more than r²SCAN's do, so it probably exaggerates differences between layers. The slab's free faces can set its gap. The melt's height is fixed by an assumed volume for each oxide, which the added thickness mostly repeats.", "note": "This is one small glass. Its step scatters from glass to glass by 0.6 to 1.2 V, depending on the layer, so only the mean of many is a prediction. A state's shares are as our DFT code divides it among the atoms, and another division would give other shares.", "caution": "Some of these results are doubtful; see the notes after them.", "zero_of_the_shifts": "The blank only adds HfO₂ to HfO₂, which should shift nothing, yet its vacuum step lies 0.26 ± 0.05 V from that of the stack with no layer, for an unknown cause. So the zero of these shifts is unsure by about that much, and those from the blank were mostly more negative than the measured ones.", "threshold_shift_of_all_cells_V": {"mean": -0.48, "standard_error": 0.073, "cells": 127, "mean_from_the_stack_with_no_layer": -0.215}, "r2SCAN": {"vacuum_step_hafnia_less_silica_eV": -1.625, "slab_gap_eV": 3.303, "highest_filled_state_shares": {"O": 0.88, "Si": 0.02, "Hf": 0.01, "Lu": 0.08, "Pm": 0.01}, "lowest_empty_state_shares": {"O": 0.45, "Si": 0.0, "Hf": 0.55, "Lu": 0.0, "Pm": 0.0}, "threshold_shift_V": -0.002, "largest_force_left_eV_per_angstrom": 0.351, "dopants": {"Lu": {"effective_coordination_number": 5.32, "oxygen_bond_angstrom": 2.2, "share_of_its_oxygens_on_Si": 0.47, "share_of_its_oxygens_on_Hf": 0.47}, "Pm": {"effective_coordination_number": 5.83, "oxygen_bond_angstrom": 2.404, "share_of_its_oxygens_on_Si": 0.32, "share_of_its_oxygens_on_Hf": 0.68}}, "Si_O_Si_bridges": 41, "oxygens_on_one_Si": 14, "O_O_bonds": 0}, "structure_from_the_learned_potentials": {"cell_angstrom": [10.5, 10.5, 29.0], "elements": "O O O Si O Si Si Si O O O O O O Si O Si Si O O O O O O Si O Si O O Si Si Si O Si O O O Si Si O O O O O O O O Si O O O Si O Si O O O O O O Si O Si O Si O Si O Si O Si O O O O O O O Hf O O O O O O Hf Hf Hf O Hf O Hf O O Hf O O O O O O O O O O Hf O O Hf O O O O Hf O Hf Hf O O O O Hf O Hf O O Hf O O O Hf Hf O O Hf Hf Hf Hf O Hf Hf O O Hf O O Lu Pm O O O O Pm Pm O O O O Pm Lu Lu O Lu O", "tags": "10100011111111100111100011000101010111110011101110101110000000100111000011211211212212221111122212121121122211221111222221211221111121222221222111111111111111111111", "positions_angstrom": [[6.028, 7.455, 11.21], [4.009, 0.845, 5.643], [3.691, 1.242, 12.954], [4.506, 9.771, 5.758], [3.148, 3.468, 6.111], [2.521, 4.906, 6.707], [3.044, 4.925, 9.675], [9.272, 2.956, 9.097], [6.196, 1.779, 13.812], [10.334, 4.482, 12.268], [10.145, 9.378, 12.105], [1.923, 6.56, 15.884], [1.595, 5.002, 10.372], [8.715, 7.141, 12.181], [4.732, 1.316, 14.287], [4.399, 2.02, 8.004], [7.486, 9.611, 5.95], [4.342, 2.164, 9.611], [3.947, 2.53, 15.044], [3.753, 0.833, 10.309], [7.508, 9.508, 11.947], [7.993, 0.663, 5.808], [10.472, 0.589, 6.193], [8.596, 8.468, 5.535], [6.079, 9.088, 11.243], [6.487, 5.129, 9.782], [9.773, 7.464, 6.091], [3.448, 8.718, 5.047], [9.188, 4.302, 8.221], [3.574, 0.134, 11.748], [3.411, 1.947, 6.706], [6.815, 3.741, 10.603], [0.634, 7.739, 5.202], [0.434, 10.363, 15.695], [2.069, 1.305, 7.364], [2.223, 9.803, 11.809], [1.488, 2.513, 11.874], [8.84, 8.573, 11.533], [0.786, 3.74, 11.145], [8.195, 3.024, 10.265], [2.666, 6.396, 5.999], [0.243, 10.16, 8.588], [8.921, 8.602, 9.89], [3.424, 3.403, 9.999], [9.287, 2.754, 18.122], [9.349, 5.873, 6.018], [5.96, 9.717, 9.75], [1.107, 8.623, 11.739], [0.932, 8.162, 10.146], [8.902, 1.745, 8.087], [5.75, 2.557, 10.298], [9.834, 4.478, 6.732], [4.096, 5.947, 10.399], [2.149, 8.031, 16.47], [0.171, 2.938, 9.836], [1.863, 9.152, 6.887], [10.144, 7.732, 7.668], [6.03, 9.548, 5.177], [9.42, 3.087, 5.927], [0.948, 4.583, 6.881], [9.185, 1.55, 6.486], [3.348, 5.159, 8.065], [5.585, 6.462, 9.987], [7.209, 9.273, 7.513], [2.166, 7.961, 5.773], [1.474, 9.15, 15.473], [10.323, 8.637, 9.039], [0.577, 0.941, 14.523], [1.078, 0.036, 7.249], [4.611, 9.432, 7.356], [5.838, 8.989, 8.31], [5.655, 7.423, 8.699], [6.157, 3.552, 18.009], [2.734, 4.499, 13.294], [1.621, 4.369, 23.9], [10.31, 5.596, 17.914], [5.435, 9.68, 18.485], [4.06, 0.86, 23.95], [1.769, 2.361, 19.604], [0.398, 0.386, 17.268], [1.656, 2.622, 21.944], [1.096, 8.166, 17.788], [1.62, 0.869, 23.897], [6.872, 7.864, 23.901], [3.671, 2.698, 19.1], [5.497, 4.363, 22.427], [0.249, 4.366, 22.425], [8.165, 6.112, 23.525], [0.398, 4.119, 20.303], [5.601, 2.659, 19.584], [6.689, 8.006, 16.044], [0.803, 6.014, 19.549], [6.763, 5.634, 14.311], [4.062, 4.362, 23.951], [5.497, 0.861, 22.428], [9.31, 0.865, 23.953], [7.024, 0.348, 16.452], [1.658, 9.614, 21.943], [0.091, 1.094, 20.213], [9.313, 4.364, 23.951], [7.767, 5.446, 17.045], [0.185, 7.884, 20.241], [9.628, 2.617, 22.135], [9.671, 5.452, 15.055], [5.449, 7.983, 20.378], [8.164, 9.612, 23.526], [9.634, 9.617, 22.137], [4.38, 2.612, 22.137], [3.99, 9.649, 19.901], [2.935, 7.953, 19.867], [6.907, 6.114, 21.942], [9.632, 6.114, 22.132], [9.095, 9.672, 18.56], [8.943, 2.574, 20.038], [3.673, 8.436, 16.797], [10.078, 3.957, 16.521], [8.162, 2.614, 23.528], [4.382, 9.611, 22.135], [6.908, 9.608, 21.944], [6.872, 4.366, 23.898], [1.622, 7.863, 23.894], [7.082, 5.432, 18.943], [1.658, 6.111, 21.939], [8.692, 0.92, 17.367], [5.262, 6.19, 18.163], [4.382, 6.112, 22.135], [0.246, 0.868, 22.427], [8.1, 4.285, 20.155], [5.376, 4.588, 20.32], [2.603, 5.431, 19.009], [0.583, 9.619, 19.137], [5.454, 9.472, 16.51], [9.314, 7.862, 23.947], [5.205, 0.761, 20.414], [0.249, 7.863, 22.423], [5.5, 7.861, 22.428], [2.913, 6.111, 23.523], [2.912, 2.613, 23.526], [4.062, 7.861, 23.951], [4.179, 6.377, 19.816], [2.913, 9.61, 23.525], [6.906, 2.612, 21.945], [6.869, 0.863, 23.898], [6.118, 6.101, 16.074], [7.831, 7.311, 18.961], [7.6, 1.247, 19.343], [1.944, 2.483, 13.848], [9.14, 7.466, 16.917], [6.944, 4.161, 12.139], [8.996, 2.304, 15.703], [1.277, 3.096, 17.909], [4.436, 5.31, 15.505], [4.916, 4.358, 13.439], [8.338, 0.874, 14.076], [1.383, 7.427, 12.726], [4.85, 9.671, 12.083], [1.223, 3.809, 15.435], [4.61, 10.415, 15.016], [3.196, 4.09, 16.951], [1.222, 5.756, 13.993], [8.532, 5.353, 13.134], [2.363, 0.249, 19.341], [7.239, 9.266, 19.71], [9.341, 9.849, 15.623]]}, "structure_after_r2SCAN": {"cell_angstrom": [10.5, 10.5, 29.0], "elements": "O O O Si O Si Si Si O O O O O O Si O Si Si O O O O O O Si O Si O O Si Si Si O Si O O O Si Si O O O O O O O O Si O O O Si O Si O O O O O O Si O Si O Si O Si O Si O Si O O O O O O O Hf O O O O O O Hf Hf Hf O Hf O Hf O O Hf O O O O O O O O O O Hf O O Hf O O O O Hf O Hf Hf O O O O Hf O Hf O O Hf O O O Hf Hf O O Hf Hf Hf Hf O Hf Hf O O Hf O O Lu Pm O O O O Pm Pm O O O O Pm Lu Lu O Lu O", "tags": "10100011111111100111100011000101010111110011101110101110000000100111000011211211212212221111122212121121122211221111222221211221111121222221222111111111111111111111", "positions_angstrom": [[6.104, 7.44, 11.189], [4.009, 0.845, 5.643], [3.652, 1.044, 13.043], [4.506, 9.771, 5.758], [3.148, 3.468, 6.111], [2.521, 4.906, 6.707], [3.104, 4.949, 9.678], [9.269, 2.96, 9.104], [6.12, 1.701, 13.874], [10.441, 4.405, 12.261], [10.23, 9.244, 12.065], [2.127, 6.521, 15.687], [1.626, 4.934, 10.311], [8.699, 7.081, 12.211], [4.7, 1.08, 14.364], [4.399, 2.02, 8.004], [7.486, 9.611, 5.95], [4.425, 2.17, 9.609], [3.864, 2.227, 15.171], [3.815, 0.877, 10.347], [7.572, 9.479, 11.959], [7.993, 0.663, 5.808], [10.472, 0.589, 6.193], [8.596, 8.468, 5.535], [6.145, 9.069, 11.226], [6.394, 5.108, 9.684], [9.773, 7.464, 6.091], [3.448, 8.718, 5.047], [9.188, 4.302, 8.221], [3.615, 0.069, 11.721], [3.411, 1.947, 6.706], [6.78, 3.772, 10.545], [0.634, 7.739, 5.202], [0.526, 10.224, 15.466], [2.069, 1.305, 7.364], [2.275, 9.731, 11.672], [1.699, 2.532, 11.795], [8.882, 8.501, 11.541], [0.857, 3.673, 11.089], [8.249, 3.186, 10.308], [2.666, 6.396, 5.999], [0.243, 10.16, 8.588], [8.943, 8.547, 9.9], [3.653, 3.493, 10.052], [9.356, 2.746, 18.062], [9.349, 5.873, 6.018], [6.006, 9.72, 9.746], [1.182, 8.538, 11.633], [0.978, 8.101, 10.047], [8.902, 1.745, 8.087], [5.902, 2.458, 10.189], [9.834, 4.478, 6.732], [4.047, 6.072, 10.372], [2.338, 7.998, 16.289], [0.172, 2.854, 9.838], [1.863, 9.152, 6.887], [10.144, 7.732, 7.668], [6.03, 9.548, 5.177], [9.42, 3.087, 5.927], [0.948, 4.583, 6.881], [9.185, 1.55, 6.486], [3.348, 5.159, 8.065], [5.568, 6.474, 9.985], [7.209, 9.273, 7.513], [2.166, 7.961, 5.773], [1.758, 9.173, 15.297], [10.327, 8.629, 9.024], [0.492, 0.83, 14.312], [1.078, 0.036, 7.249], [4.611, 9.432, 7.356], [5.838, 8.989, 8.31], [5.655, 7.423, 8.699], [6.417, 3.723, 17.793], [2.94, 4.384, 13.567], [1.885, 4.429, 23.718], [10.76, 5.628, 17.7], [5.629, 9.657, 18.284], [4.324, 0.92, 23.768], [1.915, 2.469, 19.397], [0.493, 0.336, 17.02], [1.92, 2.682, 21.762], [1.274, 8.158, 17.588], [1.884, 0.929, 23.715], [7.136, 7.924, 23.719], [3.783, 2.841, 18.746], [5.761, 4.423, 22.245], [0.513, 4.426, 22.243], [8.429, 6.172, 23.343], [0.816, 4.258, 20.132], [5.648, 2.746, 19.239], [6.931, 7.517, 15.998], [1.168, 6.142, 19.338], [7.146, 4.782, 14.609], [4.326, 4.422, 23.769], [5.761, 0.921, 22.246], [9.574, 0.925, 23.771], [7.289, 0.051, 16.281], [1.922, 9.674, 21.761], [0.266, 1.171, 20.04], [9.577, 4.424, 23.768], [8.317, 5.312, 17.314], [0.471, 7.964, 20.083], [9.892, 2.677, 21.953], [9.751, 5.64, 14.976], [5.702, 8.04, 20.227], [8.428, 9.672, 23.344], [9.898, 9.677, 21.955], [4.644, 2.672, 21.955], [4.184, 9.714, 19.707], [3.18, 7.978, 19.686], [7.171, 6.175, 21.76], [9.896, 6.174, 21.95], [9.309, 9.715, 18.474], [9.027, 2.506, 19.958], [3.865, 8.274, 16.707], [9.993, 4.003, 16.499], [8.426, 2.674, 23.346], [4.646, 9.671, 21.953], [7.172, 9.668, 21.762], [7.136, 4.426, 23.716], [1.886, 7.923, 23.712], [7.487, 5.615, 19.158], [1.922, 6.171, 21.756], [8.855, 0.904, 17.275], [5.728, 6.313, 18.183], [4.646, 6.172, 21.953], [0.51, 0.928, 22.245], [8.549, 4.348, 20.171], [5.642, 4.584, 20.16], [2.937, 5.511, 18.704], [0.789, 9.654, 18.922], [5.713, 9.068, 16.389], [9.578, 7.922, 23.765], [5.344, 0.865, 20.214], [0.513, 7.923, 22.24], [5.764, 7.921, 22.246], [3.177, 6.171, 23.341], [3.176, 2.674, 23.344], [4.326, 7.921, 23.769], [4.45, 6.416, 19.637], [3.177, 9.67, 23.343], [7.17, 2.672, 21.763], [7.133, 0.923, 23.716], [6.487, 5.497, 16.294], [8.236, 7.419, 18.964], [7.704, 1.207, 19.16], [1.938, 2.386, 13.818], [9.34, 7.403, 16.738], [6.78, 4.257, 12.07], [8.988, 2.205, 15.647], [1.267, 3.055, 17.736], [4.734, 5.021, 15.653], [5.144, 3.949, 13.699], [8.249, 0.66, 14.191], [1.528, 7.328, 12.575], [4.903, 9.63, 12.057], [1.035, 3.774, 15.266], [4.891, 10.121, 14.951], [2.87, 4.307, 16.589], [1.308, 5.687, 13.825], [8.589, 5.23, 13.081], [2.553, 0.288, 19.144], [7.439, 9.357, 19.552], [9.54, 9.503, 15.424]]}, "notes_on_the_results": {"known_limit": "Where our DFT code holds a lanthanide's 4f shell in the core, it uses pslibrary's PAW files with an added f projector. That projector was set by agreement with VASP, so a repeat in VASP isn't wholly independent. "}, "run_times": ["melt and quench of 2 cells with the learned potential PET-MAD, 64 runs (164 atoms): 2,799 to 5,466 s each on 4 vCPUs (AMD EPYC, Intel Xeon).", "r²SCAN relaxation in our DFT code, 128 runs (164 atoms): 192 to 1,588 s each on 16 vCPUs (AMD EPYC, Intel Xeon).", "HSE06 single point in our DFT code, 4 runs (164 atoms): 889 to 1,066 s each on 16 vCPUs (Intel Xeon)."]}